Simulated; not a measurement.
{"formula": "Rb3LiCo2Br8", "space_group": "P-3m1", "property": "refractive index and optical absorption", "method": {"name": "r²SCAN+U+rVV10 by independent particles, moved to HSE06's gap, without excitons, local fields, phonons or spin–orbit coupling", "program": "dft", "known_error": "We have no test on magnets, and in our tests on 54 other crystals with direct gaps over 1.2 eV, it missed the refractive index measured below the gap by 3% on average."}, "notes": ["In a magnet one shift for all transitions is crude, and those within an ion's own shell, which colour many such crystals, are missing.", "The onsets share the error of HSE06's gap. In our tests on 44 magnetic insulators of 3d metals, HSE06 missed the measured gap, mostly an edge of absorption, by 0.7 eV on average, and was usually too wide.", "The remaining notes are on the crystal's structure and ground state.", "In our tests on five chlorides and bromides, the gap in r²SCAN with a U was up to 1.5 eV too narrow.", "r²SCAN+U+rVV10 can choose the wrong magnetic order, or give one to a crystal that really has none."], "caution": "Some of these results are doubtful; see the notes after them.", "values": {"refractive_index_at_long_wavelengths": 1.73, "electronic_permittivity": 2.98, "refractive_index_at_589_nm": 1.76, "refractive_index_at_589_nm_by_polarisation": {"across c": 1.75, "along c": 1.78}, "birefringence_at_long_wavelengths": 0.027, "birefringence_at_589_nm": 0.029, "abbe_number": 30, "onset_of_direct_absorption_at_1_per_μm_eV": 4.18, "onset_above_band_gap_eV": 0.12, "onset_of_direct_absorption_at_10_per_μm_eV": 4.44, "direct_absorption_at_589_nm_per_μm": 0, "efficiency_of_an_ideal_solar_cell_0.5_μm_thick_by_direct_absorption_percent": 0.0}, "structure": {"cell": {"a": 7.431, "c": 9.44}, "sites": [["Rb", "1a", 0, 0, 0], ["Rb", "2d", "1/3", "2/3", 0.3806], ["Li", "1b", 0, 0, 0.5], ["Co", "2d", "1/3", "2/3", 0.7865], ["Br", "2d", "1/3", "2/3", 0.0362], ["Br", "6i", 0.1622, 0.8378, 0.682]], "relaxed_in": "r²SCAN+U+rVV10 (U = 2.3 eV on Co)", "starting_structure": "a calculated one from the Alexandria database"}, "ground_state": {"method": "r²SCAN+U+rVV10", "program": "dft", "energy_above_hull_meV_per_atom": 34, "magnetic_order": "antiferromagnetic"}, "notes_on_the_results": {"notes": ["Every transition is moved up by 0.97 eV, which makes the least direct gap 4.09 eV, as in HSE06. The band gap in HSE06 is 4.06 eV, and without phonons nothing is absorbed between the two.", "The transition across r²SCAN+U+rVV10's least direct gap is weak: its Kane energy 2|p|²/m is 0.01 eV, as a mean over polarisations (0.02 across c and 0.00 along c). That is summed over the 2 transitions within about 0.03 eV of the lowest. The first transition at that point whose mean Kane energy is 1 eV or more lies 2.10 eV higher.", "Some polarisation reaches 1 per μm at 4.14 eV, and at 4.31 eV all of them do, a spread of 0.17 eV. By axis, it is first reached at 4.16 eV across c and 4.30 eV along c.", "Up to 11 eV, the mean ε₂, smoothed by 0.1 eV, has peaks of 1.2 at 4.6 eV and 4.4 at 9.9 eV.", "The order of its spins splits polarisations that the given structure makes alike, so the spread of the onsets is unsure, and the birefringence may owe something to that order."]}, "run_times": {"this_property": ["HSE06 single point with band energies (28 atoms, 8 k-points, bands at 4 k-points, spin-polarised): 70 s on 32 vCPUs (Intel Xeon).", "r²SCAN+U+rVV10 single point with independent-particle optics (28 atoms, 72 k-points, 296 bands, k·p interpolation between the k-points, spin-polarised): 6.7 min on 16 vCPUs (Intel Xeon).", "r²SCAN+U+rVV10 single point with independent-particle optics (28 atoms, 72 k-points, 1 k-point for the optics, 84 empty bands, spin-polarised): 1.7 min on 16 vCPUs (Intel Xeon).", "Together these used 2.9 vCPU-hours."]}}